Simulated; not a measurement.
{"formula": "CsVOF4", "space_group": "Pnma", "property": "electronic permittivity and Born charges", "method": {"name": "HSE06 perturbation theory, with the ions held, on the structure from r²SCAN", "program": "dft", "known_error": "In our tests of HSE06 on 19 crystals without moments, the electronic permittivity was typically 2% from the measured one, and at worst 35% too low."}, "notes": ["The indices and the reflectance, at normal incidence, hold well below the gap and above the vibrations, and the polarisability is by Clausius and Mossotti's relation. A single permittivity is a mean over directions, and the single index and the reflectance follow from the mean electronic permittivity. The principal indices are listed lowest first, and the birefringence is their spread.", "Tensors have x along a and y in the plane of a and b, and a Born tensor is that of the atom at its site's listed position, with a row for each direction of the field. An element's sites are numbered in the structure's order.", "The structure's stability wasn't tested in HSE06.", "The remaining notes are on the crystal's structure and ground state.", "In a chromate or an alkali metal's vanadate, the gap in r²SCAN can be too wide, as four were by 15 to 23% in our tests."], "caution": "The crystal's structure or ground state is in some doubt; see the notes after the results.", "structure": {"cell": {"a": 5.556, "b": 6.275, "c": 13.956}, "sites": [["Cs", "4c", 0.0087, 0.25, 0.1288], ["V", "4c", 0.5256, 0.25, 0.8564], ["O", "4c", 0.2597, 0.25, 0.5798], ["F", "4c", 0.1565, 0.25, 0.7646], ["F", "4c", 0.2934, 0.25, 0.9455], ["F", "8d", 0.0219, 0.0318, 0.3372]], "relaxed_in": "r²SCAN", "starting_structure": "a measured one from the Crystallography Open Database"}, "values": {"electronic_permittivity": 2.33, "refractive_index": 1.53, "principal_refractive_indices": [1.516, 1.522, 1.538], "birefringence": 0.021, "reflectance_below_the_gap": 0.043, "electronic_polarisability_Å3_per_formula_unit": 8.9, "electronic_permittivity_tensor": [[2.36, 0, 0], [0, 2.32, 0], [0, 0, 2.3]], "born_charges_e": [{"site": "Cs", "mean": 1.4, "tensor": [[1.48, 0, -0.07], [0, 1.35, 0], [-0.05, 0, 1.37]]}, {"site": "V", "mean": 3.93, "tensor": [[3.84, 0, -0.46], [0, 4.11, 0], [-0.1, 0, 3.85]]}, {"site": "O", "mean": -1.0, "tensor": [[-1.45, 0, 0.72], [0, -0.53, 0], [0.69, 0, -1.02]]}, {"site": "F1", "mean": -1.1, "tensor": [[-1.04, 0, -0.72], [0, -0.59, 0], [-0.69, 0, -1.66]]}, {"site": "F2", "mean": -1.08, "tensor": [[-1.38, 0, 0.85], [0, -0.59, 0], [0.72, 0, -1.26]]}, {"site": "F3", "mean": -1.08, "tensor": [[-0.72, -0.26, -0.02], [-0.24, -1.87, 0.26], [0.01, 0.2, -0.64]]}]}, "ground_state": {"method": "r²SCAN", "program": "dft", "energy_above_hull_meV_per_atom": 0, "magnetic_order": "none"}, "notes_on_the_results": {"notes": ["The remaining notes are on the crystal's structure and ground state.", "The crystal's relaxation moved far from the starting structure."]}, "run_times": {"this_property": ["HSE06 single point (28 atoms, 8 k-points): 24 s on 16 vCPUs (Intel Xeon).", "HSE06 DFPT permittivity and Born charges with their ground state (28 atoms, 8 k-points, further k-points of its own for the field's response): 2.5 min on 16 vCPUs (Intel Xeon).", "Together these used 46 vCPU-minutes."]}}